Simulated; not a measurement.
{"formula": "Zr2Ru5Si2Sb", "space_group": "P4/mbm", "property": "Mössbauer parameters", "of": {"nucleus": "121Sb"}, "method": {"name": "r²SCAN", "program": "dft", "known_error": "In our tests its isomer shifts missed 16 measured ones by 0.5 mm/s on average, and its quadrupole couplings missed 83 measured ones of various elements, three of them Sb's, by 10% in the median."}, "notes": ["The parameters are for atoms at rest. Velocities are for the γ ray of 37.13 keV. The coupling is eQVzz, for the ground level's tabulated quadrupole moment Q of −543 mb (Stone, IAEA, INDC(NDS)-0833, 2021).", "The hyperfine field rests on the calculated magnetic order, leaves out its orbital and dipolar parts, and isn't given as a value. At Sb in Pd₂MnSb it was 15% too large (Phys. Rev. C 13, OSTI 7362589).", "The isomer shift is against InSb, from the density at the nucleus by a straight line that is fitted to the measured shifts of 16 sites. In our tests that line put InSb itself at +0.47 mm/s, and not at zero. How well it ranks similar crystals hasn't been tested.", "Spin–orbit coupling is left out, which can move the gradients at and beside Sb. In our tests it moved some heavy elements' by next to nothing, and Bi's in Bi₂Se₃ by over half.", "The gradients are those of the magnetic state, whose order, uneven filling of the orbitals or slight distortion can give a site a gradient or an asymmetry that the structure's symmetry forbids."], "caution": "The crystal's structure or ground state is in some doubt; see the notes after the results.", "values": {"sites": {"Sb": {"isomer_shift_mm_per_s": 2.75, "quadrupole_coupling_mm_per_s": -3.56, "Vzz_1e21_V_per_m2": 8.12, "asymmetry": 0, "Vzz_axis": "along c", "contact_hyperfine_field_T": null}}}, "structure": {"cell": {"a": 9.655, "c": 3.353}, "sites": [["Zr", "4g", 0.1741, 0.6741, 0], ["Ru", "2c", 0, 0.5, 0.5], ["Ru", "8j", 0.0712, 0.2119, 0.5], ["Si", "4g", 0.3769, 0.8769, 0], ["Sb", "2a", 0, 0, 0]], "relaxed_in": "r²SCAN", "starting_structure": "a guess, made by putting other elements into another crystal's structure, and relaxing or resizing it with learned potentials"}, "ground_state": {"method": "r²SCAN", "program": "dft", "energy_above_hull_meV_per_atom": 16, "magnetic_order": "ferromagnetic", "kind_of_order_is_decided_in_this_method": false}, "notes_on_the_results": {"notes": ["At Sb the calculation gives a contact hyperfine field of +8.5 T, counted as positive along the crystal's net spin moment.", "By Löwdin's projections, Sb's valence shell holds 1.45 s and 3.28 p electrons, of which the p orbital along the axis of Vzz holds 1.01 electrons, and the two across it 1.14 each on average. These counts move charge from anions to cations, so they compare only between sites with like neighbours, and to about 0.03 electron. In our tests an imbalance of under 0.2 electron followed the gradient poorly. In a few test crystals an s electron was worth about −19 mm/s of shift, and a p electron +1.", "The remaining notes are on the crystal's structure and ground state.", "The magnetic order is undecided, since the lowest states are too close to rank with confidence. DFT often gives a metal weak moments that the real one lacks, so this one's may not be real."]}, "run_times": {"this_property": ["r²SCAN single point with electric field gradients, 2 runs (20 atoms, spin-polarised): 49 s (288 k-points) and 1.7 min (600 k-points) on 16 vCPUs (AMD EPYC).", "r²SCAN single point (20 atoms, 288 k-points, spin-polarised): 61 s on 16 vCPUs (AMD EPYC).", "Together these used 57 vCPU-minutes."]}}